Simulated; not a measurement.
{"material": "amorphous SiO₂/largely crystalline HfO₂ with an oxide layer of 75% La and 25% Zr", "family": "dipole layers between amorphous silica and largely crystalline hafnia", "design": {"dopant": "La", "codopant": "Zr", "share": 25}, "added_cations_1e14_per_cm2": {"La": 5.44, "Zr": 1.81}, "method": "Learned potentials made this structure. NEP89 quenched the two films, and PET-MAD relaxed them, and then, with every mass set to 25 u, melted the middle of the stack at 5000 K, held it at 3200 K for 4.5 ps, cooled it to 1400 K in 9 ps and then to 100 K, and relaxed it. r²SCAN at 500 eV (PAW, Γ point, dipole correction) then relaxed it for up to 12 steps, towards 0.12 eV/Å. Atoms tagged 0 stayed where the potentials put them, and those tagged 2 moved as one body. The undoped stacks' and crystalline oxides' values were calculated beforehand in the DFT code, with the same PAW files. A threshold shift is the vacuum step of a blank, which is the same stack with a layer of HfO₂, less this stack's.", "check_against_measurements": "This method missed its check: for six elements, differences between mean shifts were 0.32 V off, where 0.25 was allowed and predicting no change gives 0.44. That supports a large change's direction, and not its size. The other quantities are unchecked. No measured shift was compared for Zr.", "limits": "There is no silicon channel, gate metal or fixed charge, and the layer was put at the interface by hand. The potentials have no explicit long-range electrostatics. PET-MAD's energies favour large dipoles more than r²SCAN's do, so it probably exaggerates differences between layers. The slab's free faces can set its gap. The melt's height is fixed by an assumed volume for each oxide, which the added thickness mostly repeats.", "note": "This is one small glass. Its step scatters from glass to glass by 0.6 to 1.2 V, depending on the layer, so only the mean of many is a prediction. A state's shares are as the DFT code divides it among the atoms, and another division would give other shares.", "zero_of_the_shifts": "The blank only adds HfO₂ to HfO₂, which should shift nothing, yet its vacuum step lies 0.26 ± 0.05 V from that of the stack with no layer, for an unknown cause. So the zero of these shifts is unsure by about that much, and those from the blank were mostly more negative than the measured ones.", "threshold_shift_of_all_cells_V": {"mean": -0.582, "standard_error": 0.071, "cells": 128, "mean_from_the_stack_with_no_layer": -0.317}, "r2SCAN": {"vacuum_step_hafnia_less_silica_eV": -1.702, "slab_gap_eV": 3.668, "highest_filled_state_shares": {"O": 0.94, "Si": 0.02, "Hf": 0.0, "La": 0.04, "Zr": 0.0}, "lowest_empty_state_shares": {"O": 0.44, "Si": 0.0, "Hf": 0.33, "La": 0.01, "Zr": 0.21}, "threshold_shift_V": -0.153, "largest_force_left_eV_per_angstrom": 0.297, "dopants": {"La": {"effective_coordination_number": 6.07, "oxygen_bond_angstrom": 2.49, "share_of_its_oxygens_on_Si": 0.56, "share_of_its_oxygens_on_Hf": 0.41}, "Zr": {"effective_coordination_number": 4.77, "oxygen_bond_angstrom": 2.045, "share_of_its_oxygens_on_Si": 0.2, "share_of_its_oxygens_on_Hf": 0.7}}, "Si_O_Si_bridges": 42, "oxygens_on_one_Si": 12, "O_O_bonds": 0}, "structure_from_the_learned_potentials": {"cell_angstrom": [10.5, 10.5, 29.0], "elements": "O O O O O O O O O O Si O O Si O Si O Si Si Si O O Si O Si Si O O O O O O O O O Si Si Si Si O O O O Si Si Si Si O O O O O O Si O Si Si Si O Si Si O O O Si O O O O O O O Hf O O Hf O O O Hf Hf O Hf O Hf Hf Hf Hf O Hf O O Hf O O O Hf Hf Hf O O O O O O O O O O O O Hf Hf O Hf Hf O O O Hf O O Hf O O O O O Hf O O O O O O Hf O O Hf O O O O Hf O La La O La Zr O O O La La Zr O O O O La O O O O", "tags": "000000101001100110010111001110000001011111110011010100101011101010111111111211222211112211212122112222211112221211221211111121212122122122112222111111111111111111111", "positions_angstrom": [[5.554, 1.892, 6.041], [6.562, 4.452, 5.533], [10.26, 9.547, 7.479], [0.335, 1.472, 8.598], [4.855, 10.169, 7.406], [3.696, 0.195, 5.065], [9.064, 5.944, 12.506], [0.95, 10.071, 5.152], [1.849, 0.482, 13.819], [6.982, 8.707, 7.507], [5.445, 3.518, 6.336], [3.799, 6.283, 15.256], [5.252, 2.711, 10.478], [2.313, 3.588, 5.969], [0.058, 5.784, 7.744], [4.641, 6.597, 9.613], [1.054, 7.268, 9.831], [0.138, 5.9, 6.13], [1.889, 1.726, 8.201], [1.626, 9.338, 13.699], [4.656, 7.613, 8.311], [3.32, 5.693, 9.66], [0.762, 8.51, 10.853], [7.624, 3.752, 9.785], [2.177, 0.62, 5.525], [10.296, 10.442, 8.807], [6.642, 4.252, 12.202], [4.353, 1.126, 14.281], [7.431, 1.77, 11.475], [8.821, 9.131, 5.448], [3.919, 3.954, 5.878], [5.776, 3.847, 7.925], [0.394, 7.495, 5.78], [2.238, 0.575, 7.134], [6.264, 9.827, 5.265], [5.915, 8.464, 11.281], [7.304, 8.705, 5.893], [3.716, 2.237, 10.607], [0.147, 6.01, 9.312], [9.79, 8.182, 11.455], [9.001, 0.279, 9.783], [6.008, 5.744, 9.61], [4.686, 7.42, 11.016], [2.324, 5.012, 10.754], [7.601, 5.665, 5.976], [6.919, 4.729, 8.729], [8.934, 1.08, 11.283], [5.789, 9.002, 12.799], [7.612, 5.646, 7.598], [1.937, 5.584, 12.181], [9.173, 5.46, 5.529], [10.006, 2.243, 11.575], [2.057, 3.175, 7.517], [10.387, 9.056, 5.936], [0.849, 9.766, 9.854], [5.102, 0.3, 5.922], [6.56, 4.883, 13.732], [5.566, 8.991, 8.272], [0.854, 4.737, 10.005], [3.079, 1.498, 13.334], [6.721, 3.134, 11.025], [7.103, 7.134, 5.439], [2.971, 8.84, 14.469], [1.957, 2.213, 5.103], [8.779, 6.889, 11.268], [1.336, 4.87, 5.619], [5.876, 9.353, 9.862], [7.359, 7.67, 11.3], [2.835, 3.509, 10.976], [9.12, 6.226, 9.828], [3.06, 1.57, 9.3], [8.919, 10.495, 12.481], [4.884, 2.761, 18.545], [2.902, 9.26, 18.13], [8.434, 6.738, 20.099], [1.352, 7.037, 22.402], [5.386, 4.008, 14.449], [10.056, 3.98, 18.087], [8.352, 5.672, 23.878], [10.102, 4.372, 23.507], [4.855, 1.788, 22.406], [4.855, 5.669, 23.875], [10.133, 5.253, 19.834], [8.364, 1.436, 20.287], [1.376, 2.653, 18.454], [9.195, 4.663, 16.058], [6.6, 9.621, 23.504], [6.605, 4.376, 23.505], [1.502, 1.927, 16.553], [6.611, 0.183, 19.865], [6.601, 8.148, 22.113], [0.345, 4.526, 15.119], [1.352, 1.786, 22.407], [6.541, 7.005, 18.33], [1.351, 8.477, 23.928], [8.35, 0.419, 23.882], [4.699, 7.916, 18.259], [10.017, 0.012, 19.767], [10.1, 9.623, 23.505], [3.103, 2.898, 22.121], [10.103, 2.898, 22.119], [8.349, 8.478, 23.925], [4.856, 3.228, 23.932], [8.012, 10.494, 15.295], [1.336, 1.439, 20.19], [4.793, 6.765, 20.204], [4.842, 4.255, 20.007], [4.849, 0.419, 23.877], [10.102, 8.148, 22.115], [3.102, 8.15, 22.115], [3.176, 1.398, 18.437], [8.352, 7.036, 22.4], [3.102, 5.321, 19.787], [10.248, 9.152, 17.992], [4.851, 7.037, 22.401], [3.104, 4.372, 23.508], [1.282, 9.422, 20.104], [1.353, 5.668, 23.876], [4.864, 1.466, 20.291], [6.57, 5.45, 19.757], [3.078, 3.933, 18.13], [3.028, 6.712, 18.249], [1.37, 7.975, 18.69], [1.354, 4.178, 19.98], [8.353, 3.229, 23.932], [10.37, 6.61, 18.341], [10.1, 5.62, 21.92], [4.991, 9.483, 19.527], [8.352, 1.786, 22.407], [6.321, 6.479, 13.91], [1.352, 3.226, 23.935], [3.095, 0.37, 21.921], [8.356, 4.213, 20.032], [3.102, 5.621, 21.921], [10.098, 0.37, 21.922], [3.078, 0.053, 19.853], [4.852, 8.477, 23.928], [6.6, 0.371, 21.921], [8.296, 2.756, 18.568], [8.17, 9.466, 19.42], [1.349, 0.418, 23.88], [6.604, 5.621, 21.918], [6.605, 2.899, 22.118], [3.101, 9.624, 23.506], [4.741, 2.345, 16.572], [0.166, 4.104, 12.722], [3.147, 4.176, 15.446], [6.625, 1.423, 18.318], [10.04, 0.592, 15.975], [4.744, 7.752, 14.562], [8.576, 6.55, 16.512], [0.241, 9.152, 14.529], [10.012, 1.379, 18.327], [6.541, 2.04, 15.107], [3.356, 0.323, 16.223], [8.596, 7.654, 18.183], [2.449, 2.941, 13.643], [7.923, 4.31, 14.496], [6.608, 4.017, 18.232], [8.495, 2.703, 16.494], [8.34, 8.816, 13.677], [5.072, 8.648, 16.382], [1.672, 8.81, 12.156], [3.523, 1.184, 11.815], [1.417, 6.738, 20.316]]}, "structure_after_r2SCAN": {"cell_angstrom": [10.5, 10.5, 29.0], "elements": "O O O O O O O O O O Si O O Si O Si O Si Si Si O O Si O Si Si O O O O O O O O O Si Si Si Si O O O O Si Si Si Si O O O O O O Si O Si Si Si O Si Si O O O Si O O O O O O O Hf O O Hf O O O Hf Hf O Hf O Hf Hf Hf Hf O Hf O O Hf O O O Hf Hf Hf O O O O O O O O O O O O Hf Hf O Hf Hf O O O Hf O O Hf O O O O O Hf O O O O O O Hf O O Hf O O O O Hf O La La O La Zr O O O La La Zr O O O O La O O O O", "tags": "000000101001100110010111001110000001011111110011010100101011101010111111111211222211112211212122112222211112221211221211111121212122122122112222111111111111111111111", "positions_angstrom": [[5.554, 1.892, 6.041], [6.562, 4.452, 5.533], [10.26, 9.547, 7.479], [0.335, 1.472, 8.598], [4.855, 10.169, 7.406], [3.696, 0.195, 5.065], [9.255, 6.258, 12.544], [0.95, 10.071, 5.152], [1.791, -0.04, 13.492], [6.982, 8.707, 7.507], [5.445, 3.518, 6.336], [3.847, 5.55, 14.917], [5.419, 2.32, 10.389], [2.313, 3.588, 5.969], [0.058, 5.784, 7.744], [4.694, 6.602, 9.619], [1.151, 7.149, 9.62], [0.138, 5.9, 6.13], [1.889, 1.726, 8.201], [1.626, 8.798, 13.408], [4.656, 7.613, 8.311], [3.396, 5.68, 9.639], [0.857, 8.429, 10.55], [7.65, 3.625, 9.664], [2.177, 0.62, 5.525], [10.296, 10.442, 8.807], [6.697, 4.09, 12.012], [4.112, 0.985, 13.99], [7.563, 1.653, 11.545], [8.821, 9.131, 5.448], [3.919, 3.954, 5.878], [5.776, 3.847, 7.925], [0.394, 7.495, 5.78], [2.238, 0.575, 7.134], [6.264, 9.827, 5.265], [6.017, 8.445, 11.273], [7.304, 8.705, 5.893], [3.838, 2.106, 10.508], [0.256, 5.843, 9.295], [9.823, 8.289, 11.013], [9.104, 0.206, 9.918], [6.058, 5.736, 9.639], [4.764, 7.394, 11.054], [2.496, 4.896, 10.733], [7.601, 5.665, 5.976], [6.919, 4.729, 8.729], [9.021, 0.855, 11.478], [5.938, 8.896, 12.826], [7.612, 5.646, 7.598], [2.051, 5.475, 12.136], [9.173, 5.46, 5.529], [10.127, 1.957, 11.897], [2.057, 3.175, 7.517], [10.387, 9.056, 5.936], [1.016, 9.764, 9.684], [5.102, 0.3, 5.922], [6.822, 4.465, 13.61], [5.566, 8.991, 8.272], [1.037, 4.578, 9.955], [2.83, 1.152, 13.019], [6.824, 2.926, 10.9], [7.103, 7.134, 5.439], [2.955, 8.272, 14.171], [1.957, 2.213, 5.103], [8.898, 6.967, 11.16], [1.336, 4.87, 5.619], [5.905, 9.34, 9.865], [7.418, 7.596, 11.196], [3.224, 3.493, 10.985], [9.259, 5.952, 9.939], [3.134, 1.612, 9.179], [8.881, 10.341, 12.737], [4.997, 1.882, 18.163], [2.955, 8.365, 17.684], [8.514, 5.836, 19.696], [1.434, 6.091, 21.946], [5.827, 3.435, 14.377], [10.196, 3.102, 17.666], [8.434, 4.726, 23.422], [10.184, 3.426, 23.051], [4.936, 0.842, 21.949], [4.936, 4.723, 23.418], [10.217, 4.355, 19.375], [8.478, 0.548, 19.824], [1.423, 1.779, 18.013], [9.368, 4.256, 15.889], [6.682, 8.675, 23.048], [6.687, 3.43, 23.049], [1.654, 1.249, 16.067], [6.702, -0.674, 19.411], [6.682, 7.202, 21.656], [0.484, 4.133, 14.974], [1.433, 0.84, 21.95], [6.606, 6.126, 17.888], [1.433, 7.531, 23.471], [8.432, -0.527, 23.426], [4.764, 7.04, 17.8], [10.129, -0.821, 19.27], [10.182, 8.677, 23.049], [3.185, 1.952, 21.665], [10.184, 1.952, 21.663], [8.431, 7.532, 23.468], [4.937, 2.282, 23.476], [8.111, 9.933, 15.266], [1.377, 0.516, 19.732], [4.859, 5.876, 19.756], [4.927, 3.365, 19.622], [4.93, -0.527, 23.421], [10.184, 7.202, 21.659], [3.184, 7.204, 21.659], [3.234, 0.532, 18.023], [8.433, 6.09, 21.944], [3.194, 4.422, 19.33], [10.311, 8.225, 17.745], [4.933, 6.091, 21.944], [3.185, 3.426, 23.051], [1.408, 8.504, 19.69], [1.435, 4.722, 23.42], [4.949, 0.562, 19.853], [6.647, 4.567, 19.306], [3.217, 3.066, 17.696], [3.112, 5.819, 17.806], [1.423, 7.081, 18.241], [1.455, 3.27, 19.533], [8.435, 2.283, 23.476], [10.336, 5.637, 17.762], [10.181, 4.674, 21.464], [5.077, 8.606, 19.051], [8.434, 0.84, 21.951], [6.44, 6.05, 13.769], [1.433, 2.28, 23.479], [3.176, -0.576, 21.465], [8.446, 3.308, 19.521], [3.184, 4.675, 21.465], [10.18, -0.576, 21.466], [3.155, -0.872, 19.393], [4.933, 7.531, 23.472], [6.681, -0.575, 21.465], [8.398, 1.887, 18.018], [8.208, 8.599, 19.015], [1.431, -0.528, 23.423], [6.686, 4.675, 21.461], [6.687, 1.953, 21.662], [3.182, 8.678, 23.049], [4.946, 1.444, 16.212], [0.151, 4.128, 12.633], [3.431, 3.336, 15.159], [6.738, 0.591, 17.905], [10.13, 0.554, 14.825], [4.661, 7.053, 14.194], [8.617, 6.241, 15.964], [0.256, 8.629, 14.23], [10.118, 0.541, 17.795], [6.604, 1.153, 14.557], [3.411, -0.396, 15.826], [8.638, 6.906, 17.841], [2.123, 2.544, 13.354], [8.361, 4.132, 14.085], [6.656, 3.179, 17.804], [8.547, 2.225, 15.947], [8.312, 8.069, 13.959], [5.128, 7.91, 15.97], [1.786, 8.426, 11.854], [3.399, 0.943, 11.538], [1.426, 5.813, 19.83]]}, "run_times": ["melt and quench of 2 cells with the learned potential PET-MAD, 64 runs (165 atoms): 2,070 to 5,464 s each on 4 vCPUs (AMD EPYC, Intel Xeon).", "r²SCAN relaxation, 128 runs (165 atoms): 116 to 907 s each on 16 vCPUs (AMD EPYC, Intel Xeon).", "HSE06 single point, 4 runs (165 atoms): 551 to 879 s each on 16 vCPUs (AMD EPYC, Intel Xeon)."]}